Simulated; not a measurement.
{"formula": "GdCrVO6", "space_group": "Cc", "property": "refractive index and optical absorption", "method": {"name": "r²SCAN+U by independent particles, moved to HSE06's gap, without excitons, local fields, phonons or spin–orbit coupling", "program": "dft", "known_error": "We have no test on magnets, and in our tests on 54 other crystals with direct gaps over 1.2 eV, it missed the refractive index measured below the gap by 3% on average."}, "notes": ["The onsets share the error of HSE06's gap. In our tests on 44 magnetic insulators of 3d metals, HSE06 missed the measured gap, mostly an edge of absorption, by 0.7 eV on average, and was usually too wide.", "Coordinates of k are in the reciprocal axes of the conventional cell.", "The remaining notes are on the crystal's structure and ground state.", "In our tests on oxides, the gap in r²SCAN with a U missed measured ones by 0.5 eV on average, and was about as often too wide as too narrow.", "r²SCAN+U can choose the wrong magnetic order, or give one to a crystal that really has none.", "With a U, an order of the d orbitals can distort a crystal far more than it really does."], "caution": "Some of these results are doubtful; see the notes after them.", "values": {"refractive_index_at_long_wavelengths": 2.35, "electronic_permittivity": 5.54, "refractive_index_at_589_nm": 2.52, "refractive_index_at_589_nm_by_polarisation": {"at 10° from c": 2.35, "along b": 2.52, "nearly perpendicular to the bc plane": 2.68}, "birefringence_at_long_wavelengths": 0.244, "birefringence_at_589_nm": 0.32, "abbe_number": null, "onset_of_direct_absorption_at_1_per_μm_eV": 2.5, "onset_above_band_gap_eV": 0.06, "onset_of_direct_absorption_at_10_per_μm_eV": 2.76, "direct_absorption_at_589_nm_per_μm": 0, "efficiency_of_an_ideal_solar_cell_0.5_μm_thick_by_direct_absorption_percent": 11.2}, "structure": {"cell": {"a": 4.918, "b": 8.698, "c": 9.875, "beta": 91.35}, "sites": [["Gd", "4a", 0, 0.0025, 0], ["Cr", "4a", 0.0032, 0.338, 0.2686], ["V", "4a", 0.0151, 0.3317, 0.7399], ["O", "4a", 0.1413, 0.4955, 0.6521], ["O", "4a", 0.1912, 0.179, 0.155], ["O", "4a", 0.1936, 0.1885, 0.6468], ["O", "4a", 0.3089, 0.3159, 0.8671], ["O", "4a", 0.3287, 0.3104, 0.3609], ["O", "4a", 0.377, 0.0055, 0.8624]], "relaxed_in": "r²SCAN+U (U = 1 eV on Cr and 1 eV on V)", "starting_structure": "a calculated one from the Open Quantum Materials Database"}, "ground_state": {"method": "r²SCAN+U", "program": "dft", "energy_above_hull_meV_per_atom": 139, "magnetic_order": "ferromagnetic"}, "notes_on_the_results": {"notes": ["Every transition is moved up by 1.51 eV, which makes the least direct gap 2.45 eV, as in HSE06. That is also its band gap.", "The transition across r²SCAN+U's least direct gap, at the zone-boundary point k = (0.5, 0.5, −0.5), is forbidden or nearly so: its Kane energy 2|p|²/m is under 0.01 eV. No transition at that point up to 3.0 eV higher has a mean Kane energy of 1 eV.", "The polarisations' onsets lie close together: their spread, from where one reaches 1 per μm to where all do, is 0.05 eV.", "Up to 9 eV, the mean ε₂, smoothed by 0.1 eV, has peaks of 1.9 at 2.8 eV, 3.3 at 3.7 eV, 6.6 at 5.0 eV and 7.1 at 7.9 eV.", "The mean index rises by 0.3414 from 656 to 486 nm, for an Abbe number of 4.5, which doesn't count, since the crystal absorbs at or near those wavelengths.", "Sunlight (AM1.5G) offers 6.9 mA/cm² above the band gap of 2.45 eV, of which a film 500 nm thick on a mirror, with no reflection at its front, absorbs 5.7. With only the radiative loss of a perfect absorber with that gap, a film's efficiency would be 11.2%. That is as uncertain as the absorption near the edge.", "The shift exceeds the gap that it corrects, so the strength of the absorption near the edge is uncertain. Where that absorption is strong, the index is uncertain too, even at long wavelengths. In a magnet one shift for all transitions is crude, and those within an ion's own shell, which colour many such crystals, are missing. r²SCAN+U misplaces the f levels of Gd, so the transitions from or to them are unreliable.", "The remaining notes are on the crystal's structure and ground state.", "The crystal's relaxation began in space group P-31c with 18 atoms in the primitive cell, and didn't keep that symmetry."]}, "run_times": {"this_property": ["HSE06 single point with band energies (18 atoms, 45 k-points, bands at 6 k-points, spin-polarised): 1.9 min on 16 vCPUs (Intel Xeon).", "r²SCAN+U single point with independent-particle optics (18 atoms, 240 k-points, 120-point k-mesh for the optics, 183 bands, k·p interpolation between the k-points, spin-polarised): 1.9 min on 16 vCPUs (Intel Xeon).", "r²SCAN+U single point with independent-particle optics (18 atoms, 240 k-points, 1 k-point for the optics, 67 empty bands, spin-polarised): 6.2 min on 16 vCPUs (Intel Xeon).", "Together these used 2.7 vCPU-hours."]}}